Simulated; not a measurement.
{"formula": "HgSiAsH", "space_group": "P3m1", "property": "effective masses", "method": {"name": "r²SCAN+rVV10 without spin–orbit coupling or phonons, as the bare bands' conductivity masses, averaged over each edge's carriers at 300 K", "program": "The DFT code and BoltzTraP2 26.3.1", "known_error": "In our tests against HSE06 with spin–orbit coupling, r²SCAN's mean masses were 8% off for the electrons of 12 semiconductors and 13% off for the holes of nine, which were mostly too light."}, "notes": ["A carrier's mass is the harmonic mean over directions.", "The distance to the next band is the least at one k-point, among the states within 0.1 eV of the edge.", "Spin–orbit coupling on its heavy atoms can change the masses markedly.", "The remaining notes are on the crystal's structure and ground state.", "The gap in r²SCAN+rVV10 is typically 20 to 30% too narrow, by our tests."], "caution": "The crystal's structure or ground state is in some doubt; see the notes after the results.", "structure": {"cell": {"a": 3.631, "c": 7.855}, "sites": [["Hg", "1a", 0, 0, 0], ["Si", "1b", "1/3", "2/3", 0.4721], ["As", "1c", "2/3", "1/3", 0.6078], ["H", "1b", "1/3", "2/3", 0.2822]], "relaxed_in": "r²SCAN+rVV10", "starting_structure": "a calculated one from the Alexandria database"}, "values": {"electron_mass_mₑ": 0.25, "electron_masses_by_direction_mₑ": {"in the ab plane": 0.21, "along c": 0.41}, "electron_density_of_states_mass_mₑ": 0.73, "effective_density_of_conduction_states_at_300_K_per_cm3": 1.5e+19, "conduction_bottom_at": "M", "distance_to_the_next_conduction_band_eV": 0.69, "hole_mass_mₑ": 0.72, "hole_masses_by_direction_mₑ": {"in the ab plane": 0.59, "along c": 1.3}, "hole_density_of_states_mass_mₑ": 1.3, "effective_density_of_valence_states_at_300_K_per_cm3": 3.6e+19, "valence_top_at": "K", "distance_to_the_next_valence_band_eV": 1.23}, "ground_state": {"method": "r²SCAN+rVV10", "program": "dft", "energy_above_hull_meV_per_atom": 83, "magnetic_order": "none"}, "notes_on_the_results": {"notes": ["The remaining notes are on the crystal's structure and ground state.", "The crystal's relaxation moved far from the starting structure.", "The crystal's relaxation began in space group Cm with 4 atoms in the primitive cell, and ended within 0.03 Å of the higher symmetry of space group P3m1."]}, "run_times": {"this_property": ["r²SCAN+rVV10 single point with band energies, 5 runs (4 atoms, 144 k-points): from 13 s (bands at 164 k-points) to 17 s (bands at 320 k-points) on 4 vCPUs (Intel Xeon), summing to 74 s.", "BoltzTraP2, band interpolation and Boltzmann transport (4 atoms, 4 bands, 695 irreducible k-points): 12 s on 4 vCPUs (AMD EPYC).", "Together these used 5.7 vCPU-minutes."]}}